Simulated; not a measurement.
{"fragment": "(CH3)3CN", "formula": "C4H9N", "face": "Mo(110)", "about": "Part of a network of reactions for the thermal atomic layer deposition of Mo on itself. The slab was cut from the crystal at rev-vdW-DF2's lattice (a = 3.149 Å), and is 6.7 Å thick, with its lowest 50% of atoms held. In rev-vdW-DF2's tests of this slab with Cl, CO and an adatom, a finer k-mesh than the energies' moved an energy of adsorption by up to 0.03 eV (1.5%), a wider cell (where the site was the same) by 0.02 eV (0.8%), and more held layers by 0.02 eV (0.9%), where the percentages are of those energies' mean size. ", "method": "Plane-wave PAW DFT. rev-vdW-DF2 made the structures and vibrations, from starts that learned potentials proposed, and r²SCAN+rVV10, optB88-vdW and RPBE are single points on those structures. optB88-vdW is close kin to rev-vdW-DF2, so their agreement shows little, and RPBE has no dispersion, so it binds large fragments too weakly. A star marks what is adsorbed. Each fragment is alone in its cell on a clean face, where a film that grows is crowded and rough. Energies are electronic, with no zero-point energy unless they say so. The slab is Mo64, with its lowest 32 atoms held, in a cell of 1.12 nm² by 25 Å, with a dipole correction. Its k-mesh is 2×2 shifted for structures and 3×3 for energies, which are extrapolated from a Gaussian smearing of 0.2 eV. Each energy had a search for lower electronic states. rev-vdW-DF2's also tested for a magnet, and the other methods have spin only where it found one. Free molecules and solids were relaxed in rev-vdW-DF2 too, in cells and meshes of their own, and each method has one cutoff for them and the slab. Atoms count as bonded within 1.22 times the sum of their covalent radii plus 0.1 Å, and hollows of different stacking aren't told apart. Wavenumbers are with the slab held still, so by the reduced mass the stretch of a bond to one of its atoms is too low, by up to about half where that atom is much the lighter.", "search": "The learned potential PET-MAD relaxed 64 starts, which were made by docking it at random sites. It then tried 32 changes to the lowest. Another learned potential relaxed 96 more starts. DFT relaxed 3 of the proposed structures.", "known_errors": ["Against 9 binding energies of H, O and small molecules on Ru, Rh and Ir, derived from measurements, the mean absolute error was 0.33 eV (29% of the mean size) in rev-vdW-DF2, 0.49 (43%) in r²SCAN+rVV10, 0.33 (29%) in optB88-vdW and 0.29 (25%) in RPBE. In rev-vdW-DF2, all of them were too strong. RPBE's error is mostly that of NH₃ and two alkanes, which it binds too weakly or not at all. In rev-vdW-DF2, 7 differences between them of over 0.2 eV (0.61 on average) were 25% off, and 100% had the right sign. So rev-vdW-DF2 missed our pass mark (0.2 eV and 25%, with differences under 50% off and 85% right in sign). Trends between faces are barely tested. No measured case had a halogen, a precursor or a large ligand, or was on Mo or a compound.", "A random 75 early fragments were searched again, about three times as hard and from another seed. In rev-vdW-DF2 that found a state over 0.1 eV lower (3% of a mean formation energy) in 6 of them, by at most 0.8 eV. The larger ones among them had had about 50 to 65 starts on PET-MAD, where later ones have 112."], "first_starts_that_became_something_else_on_PET-MAD": {"CH3C(CH3)NCH3*": 7}, "formation_energy_eV": {"reaction": "4 CH4(g) + NH3(g) → (CH3)3CN* + 5 H2(g)", "rev-vdW-DF2": 0.67, "r²SCAN+rVV10": 0.88, "optB88-vdW": 0.58, "RPBE": 2.51, "range": "1.93 eV, 166% of their mean size (0.30 eV without RPBE)", "signs": "agree"}, "in_rev-vdW-DF2": {"bonded": "N to 3 Mo", "bonds_to_the_slab_Å": {"N14–Mo(s)": [2.09, 2.1, 2.15]}, "own_bonds_Å": {"C1–C5": 1.53, "C5–C6": 1.53, "C5–C10": 1.53, "C5–N14": 1.5}, "bader_charge_e": -0.93, "bader_charges_e": {"C1": 0.0, "C5": 0.33, "C6": 0.01, "C10": 0.01, "N14": -1.22}, "work_function_eV": {"clean": 4.84, "with_it": 4.29}, "d_band_centre_of_the_bonded_atoms_when_clean_eV": -0.21, "largest_move_of_a_slab_atom_Å": 0.12, "wavenumbers_cm-1": "39 61 81 180 208 221 237 288 295 355 366 481 495 519 762 886 896 898 929 1004 1008 1143 1199 1201 1332 1340 1367 1410 1415 1416 1436 1438 1446 2880 2913 2917 2960 2979 2982 2998 3000 3008", "structure_Å": "C1 0.00 0.00 3.24; H2 -0.84 -0.64 2.92; H3 -0.06 0.13 4.33; H4 -0.12 1.00 2.78; C5 1.35 -0.61 2.83; C6 2.49 0.26 3.35; H7 2.46 0.32 4.45; H8 2.42 1.29 2.95; H9 3.47 -0.15 3.05; C10 1.47 -2.03 3.40; H11 0.66 -2.67 3.03; H12 2.43 -2.49 3.11; H13 1.42 -2.00 4.50; N14 1.42 -0.68 1.33; Mo(s) 0.06 -1.64 0.06; Mo(s) 2.83 -1.67 0.05; Mo(s) 1.87 0.93 0.06"}, "run_times": ["a search for a fragment's poses with the learned potential PET-MAD (78 atoms): 202 s on 16 vCPUs (AMD EPYC).", "relaxations with a learned potential, and not DFT (78 atoms): 8 s on one shared H100.", "rev-vdW-DF2 relaxation of a slab, 4 runs (64 to 78 atoms): 29 to 241 s each on 16 vCPUs (AMD EPYC).", "rev-vdW-DF2 single point on a slab, with a search for lower electronic states, 3 runs (64 to 78 atoms): 20 to 281 s each on 16 vCPUs (AMD EPYC).", "r²SCAN+rVV10 single point on a slab, with a search for lower electronic states, 2 runs (64 to 78 atoms): 142 to 166 s each on 16 vCPUs (AMD EPYC).", "optB88-vdW single point on a slab, with a search for lower electronic states, 2 runs (64 to 78 atoms): 41 to 48 s each on 16 vCPUs (AMD EPYC).", "RPBE single point on a slab, with a search for lower electronic states, 2 runs (64 to 78 atoms): 43 to 45 s each on 16 vCPUs (AMD EPYC).", "rev-vdW-DF2 force constants of an adsorbate by finite differences in the DFT code, 3 runs (78 atoms): 329 to 433 s each on 16 vCPUs (AMD EPYC)."]}